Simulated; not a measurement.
{"formula": "MgB12C2", "space_group": "Imma", "property": "point defect", "of": {"defect": "Al on C's site"}, "method": {"name": "HSE06 supercell at one k-point, with the atoms held where r²SCAN left them after a search in PBEsol, and corrected for its size", "program": "VASP 6.6.1, with our DFT code for the band gap and the permittivities, and pydefect 0.10.1 for the correction"}, "notes": ["Charges from +3 to −1 were calculated, in a supercell of 120 atoms whose images lie 9.7 Å apart. There, at one mean-value k-point, away from Γ, VASP relaxed 16 defect structures with PBEsol, and then, with r²SCAN, the best at each charge that the defect held. A relaxation stops, often at its first step in the second functional, once it is predicted to gain under 4 meV more in the first or 8 meV in the second, and that gain is counted. One that runs out of steps may have up to 50 meV left. The size correction (after Kumagai and Oba) uses a static permittivity of 10.1 to 14.4 by axis.", "Only the nearest neighbours are listed, so longer bonds may be left out.", "The remaining notes are on the crystal's structure and ground state.", "The gap in r²SCAN is typically 20 to 30% too narrow, by our tests."], "caution": "Some of these results are doubtful; see the notes after them.", "structure": {"cell": {"a": 5.603, "b": 9.802, "c": 7.916}, "sites": [["Mg", "4e", 0, 0.25, 0.1379], ["B", "8h", 0, 0.0936, 0.6814], ["B", "8h", 0, 0.1671, 0.4794], ["B", "16j", 0.1615, 0.0641, 0.3396], ["B", "16j", 0.2396, 0.085, 0.948], ["C", "8h", 0, 0.1619, 0.871]], "relaxed_in": "r²SCAN", "starting_structure": "a calculated one from the Materials Project"}, "values": {"host_band_gap_eV": 2.94, "stable_charges": null, "transition_levels": [{"charges": "+3/+2", "above_valence_band_eV": 0.4, "below_conduction_band_eV": 2.54}, {"charges": "+2/+1", "above_valence_band_eV": 0.64, "below_conduction_band_eV": 2.3}, {"charges": "+1/-1", "above_valence_band_eV": null, "below_conduction_band_eV": null}]}, "ground_state": {"method": "r²SCAN", "program": "our DFT code", "energy_above_hull_meV_per_atom": 0, "magnetic_order": "none"}, "notes_on_the_results": {"notes": ["VASP then ran HSE06 on four of the defect's structures and on the perfect cell, with the atoms held. Those are the states that were stable in r²SCAN or might become so, and the hybrid hasn't tested any other charge. The valence-band top is the perfect cell's highest level, moved by r²SCAN's step from its k-point to the true top, and the gap of 2.9 eV is HSE06's by our DFT code.", "As the Fermi level rises through the gap, the defect's charge seems to go from +3 to +2, then +1, then −1. (+3/+2) lies 0.40 eV above the valence-band top and 2.54 eV below the conduction-band bottom. (+2/+1) lies 0.64 eV above the valence-band top and 2.30 eV below the conduction-band bottom. (+1/−1) isn't settled: at a charge of 0, its electron might trap itself in so polar a crystal, and no distortion that would trap it was calculated. Whatever that state's energy, the charges +1 and −1 cross 1.59 eV above the valence-band top and 1.35 eV below the conduction-band bottom, so the donor level is at least that deep. The charge of −1 may not be stable at all, since the state at a charge of 0 may lie lower.", "Counting from the valence-band top, the study from r²SCAN's energies, in the same gap, has (+3/+2) at 0.45 eV; (+2/+1) at 0.78 eV; (+1/−1) unsettled at 1.66 eV.", "At a charge of −1, it has 1 C at 1.88 Å and 3 B at 1.89 to 1.99 Å, where C had 3 B at 1.65 Å and 1 C at 1.73 Å, and lies 0.3 Å off the site. At a charge of +1, it has 1 C at 1.82 Å and 3 B at 1.87 to 2.19 Å, where C had 3 B at 1.65 Å and 1 C at 1.73 Å, and lies 0.5 Å off the site. At a charge of +2, with one unpaired electron and 44% of the atoms' spin on one B, it has 2 C at 1.86 to 2.16 Å and 4 B at 2.09 to 2.26 Å, where C had 3 B at 1.65 Å and 1 C at 1.73 Å (of which 1 B is now 3.19 Å away), and lies 1.5 Å off the site. At a charge of +3, it has 3 C at 1.87 to 2.12 Å and 4 B at 2.22 to 2.26 Å, where C had 3 B at 1.65 Å and 1 C at 1.73 Å (of which 1 B is now 3.45 Å away), and lies 1.7 Å off the site.", "At a charge of +2, HSE06 leaves a force of 0.8 eV/Å, net of any in the perfect cell, on an atom, so that state might gain up to some tenths of an eV by relaxing.", "HSE06 often makes so wide a gap too narrow, by a few tenths of an eV or, in the widest, by over 2 eV, so levels may lie further from one edge or both than is given, and one just inside the true gap may be missed."], "on_the_method": {"known_error": "Only two deep acceptors' levels were checked, which were 0.06 and 0.13 eV deeper than measured."}}, "run_times": {"this_property": ["Our DFT code, r²SCAN single point (30 atoms, 45 k-points): 6 s on 4 vCPUs (AMD EPYC).", "Our DFT code, HSE06 single point with band energies (30 atoms, 45 k-points, bands at 8 k-points): 70 s on 16 vCPUs (AMD EPYC).", "Our DFT code, r²SCAN single point with band energies (30 atoms, 75 k-points, bands at 4 k-points): 7 s on 4 vCPUs (AMD EPYC).", "Our DFT code, r²SCAN DFPT Γ-point phonons, permittivity and Born charges with their ground state (30 atoms, 75 k-points, further k-points of its own for the field's response): 52 s on 16 vCPUs (AMD EPYC).", "pydefect, finite-size charge corrections, 47 runs: 2 to 6 s each on 4 vCPUs, summing to 2.9 min.", "Its runs, timed or not, include those on the perfect crystal, and the semilocal search for the defect's structures."]}}